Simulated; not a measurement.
{"formula": "RbPbIF2", "space_group": "Cmcm", "property": "effective masses", "method": {"name": "r²SCAN without spin–orbit coupling or phonons, as the bare bands' conductivity masses, averaged over each edge's carriers at 300 K", "program": "The DFT code and BoltzTraP2 26.3.1", "known_error": "Without spin–orbit coupling, masses in compounds of Tl, Pb, Bi, Po or At can be far off, and in our tests on two lead chalcogenides were about four times the measured ones or more."}, "notes": ["A carrier's mass is the harmonic mean over directions.", "The distance to the next band is the least at one k-point, among the states within 0.1 eV of the edge.", "Spin–orbit coupling on its heavy atoms can change the masses markedly.", "Spin–orbit coupling splits a degenerate valence top, and can make the holes' density-of-states mass lighter.", "Values are capped at 50 mₑ. A heavier mass is only rough, and the interpolation's noise can make it far too light.", "Coordinates of k are in the reciprocal axes of the conventional cell.", "The remaining notes are on the crystal's structure and ground state.", "Without spin–orbit coupling, the gap in r²SCAN of a halide of Tl or Pb is typically about 10% too narrow.", "With spin–orbit coupling a gap in r²SCAN is usually too narrow, so it needn't be nearer the real one than the gap without."], "values": {"electron_mass_mₑ": 0.82, "electron_masses_by_direction_mₑ": {"along c": 0.6, "along a": 0.82, "along b": 1.3}, "electron_density_of_states_mass_mₑ": 1.1, "effective_density_of_conduction_states_at_300_K_per_cm3": 3e+19, "conduction_bottom_at": "zone-boundary point k = (0, 1, 0)", "distance_to_the_next_conduction_band_eV": 0.33, "hole_mass_mₑ": 1.4, "hole_masses_by_direction_mₑ": {"along a": 0.84, "along c": 1.0, "along b": "over 50"}, "hole_density_of_states_mass_mₑ": 7.6, "effective_density_of_valence_states_at_300_K_per_cm3": 5.3e+20, "valence_top_at": "zone-boundary point k = (0.5, 0.5, 0.5)", "distance_to_the_next_valence_band_eV": 0.0}, "structure": {"cell": {"a": 6.468, "b": 13.641, "c": 6.054}, "sites": [["Rb", "4c", 0, 0.1015, 0.25], ["Pb", "4c", 0, 0.4087, 0.25], ["I", "4c", 0, 0.7539, 0.25], ["F", "8e", 0.2932, 0, 0]], "relaxed_in": "r²SCAN", "starting_structure": "a calculated one from the Open Quantum Materials Database"}, "ground_state": {"method": "r²SCAN", "program": "dft", "energy_above_hull_meV_per_atom": 0, "magnetic_order": "none"}, "notes_on_the_results": {"notes": ["Holes, whose edge lies at the zone-boundary point k = (0.5, 0.5, 0.5): 0.84 mₑ along a, 1.01 along c and over 190 along b, with a harmonic mean of 1.37. Their density-of-states mass, with all bands and valleys, is 7.62 mₑ. Two bands meet at the edge, to within 5 meV."]}, "run_times": {"this_property": ["r²SCAN single point with band energies, 2 runs (10 atoms, 36 k-points): 11 s (bands at 1 k-point) and 23 s (bands at 42 k-points) on 4 vCPUs (Intel Xeon).", "r²SCAN single point with band energies, 5 runs (10 atoms, 36 k-points): from 9 s (bands at 253 k-points) to 19 s (bands at 320 k-points) on 16 vCPUs (Intel Xeon), summing to 77 s.", "BoltzTraP2, band interpolation and Boltzmann transport (10 atoms, 5 bands, 782 irreducible k-points): 19 s on 4 vCPUs (Intel Xeon).", "Together these used 24 vCPU-minutes."]}}